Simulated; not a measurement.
{"material": "amorphous SiO₂/largely crystalline HfO₂ with an oxide layer of 50% Mg and 50% Zr", "family": "dipole layers between amorphous silica and largely crystalline hafnia", "design": {"dopant": "Zr", "codopant": "Mg", "share": 50}, "added_cations_1e14_per_cm2": {"Mg": 3.63, "Zr": 3.63}, "method": "Learned potentials made this structure. NEP89 quenched the two films, and PET-MAD relaxed them, and then, with every mass set to 25 u, melted the middle of the stack at 5000 K, held it at 3200 K for 4.5 ps, cooled it to 1400 K in 9 ps and then to 100 K, and relaxed it. r²SCAN at 500 eV (PAW, Γ point, dipole correction) then relaxed it for up to 12 steps, towards 0.12 eV/Å. Atoms tagged 0 stayed where the potentials put them, and those tagged 2 moved as one body. The undoped stacks' and crystalline oxides' values were calculated beforehand in the DFT code, with the same PAW files. A threshold shift is the vacuum step of a blank, which is the same stack with a layer of HfO₂, less this stack's.", "check_against_measurements": "This method missed its check: for six elements, differences between mean shifts were 0.32 V off, where 0.25 was allowed and predicting no change gives 0.44. That supports a large change's direction, and not its size. The other quantities are unchecked. No measured shift was compared for Zr.", "limits": "There is no silicon channel, gate metal or fixed charge, and the layer was put at the interface by hand. The potentials have no explicit long-range electrostatics. PET-MAD's energies favour large dipoles more than r²SCAN's do, so it probably exaggerates differences between layers. The slab's free faces can set its gap. The melt's height is fixed by an assumed volume for each oxide, which the added thickness mostly repeats.", "note": "This is one small glass. Its step scatters from glass to glass by 0.6 to 1.2 V, depending on the layer, so only the mean of many is a prediction. A state's shares are as the DFT code divides it among the atoms, and another division would give other shares.", "zero_of_the_shifts": "The blank only adds HfO₂ to HfO₂, which should shift nothing, yet its vacuum step lies 0.26 ± 0.05 V from that of the stack with no layer, for an unknown cause. So the zero of these shifts is unsure by about that much, and those from the blank were mostly more negative than the measured ones. This layer's mean shift is negative from the blank and positive from the stack with no layer, so the calculation doesn't show which way it moves a threshold.", "threshold_shift_of_all_cells_V": {"mean": -0.186, "standard_error": 0.068, "cells": 127, "mean_from_the_stack_with_no_layer": 0.075}, "r2SCAN": {"vacuum_step_hafnia_less_silica_eV": -1.745, "slab_gap_eV": 4.075, "highest_filled_state_shares": {"Si": 0.03, "O": 0.94, "Hf": 0.0, "Mg": 0.02, "Zr": 0.0}, "lowest_empty_state_shares": {"Si": 0.0, "O": 0.39, "Hf": 0.6, "Mg": 0.0, "Zr": 0.01}, "threshold_shift_V": -0.096, "largest_force_left_eV_per_angstrom": 0.103, "dopants": {"Mg": {"effective_coordination_number": 4.18, "oxygen_bond_angstrom": 2.016, "share_of_its_oxygens_on_Si": 0.64, "share_of_its_oxygens_on_Hf": 0.43}, "Zr": {"effective_coordination_number": 4.65, "oxygen_bond_angstrom": 2.052, "share_of_its_oxygens_on_Si": 0.41, "share_of_its_oxygens_on_Hf": 0.47}}, "Si_O_Si_bridges": 40, "oxygens_on_one_Si": 16, "O_O_bonds": 0}, "structure_from_the_learned_potentials": {"cell_angstrom": [10.5, 10.5, 29.0], "elements": "Si O O O O Si Si O O O Si O Si O O Si Si O Si Si O O O O O O O Si O O Si O O O O O O O Si O Si Si O O Si O Si O O O O Si O O O O Si O O O Si O O Si O O Si O O Si Si Si O O O O Hf O O Hf Hf O O O O O Hf O O O O O Hf O O O Hf O O O O O O Hf O O Hf Hf Hf O O O O O Hf O O Hf Hf Hf O O Hf O O Hf O O O O Hf Hf O O Hf O Hf O Hf Hf O Hf Hf O Mg O O O Mg Zr O O O Mg Zr O Zr O O Mg Zr O O O", "tags": "11111010010010001101010101001101001111001001101010010010000111100101101111211121121112111212112221221111212212122111111222222121212211222212222211111111111111111111", "positions_angstrom": [[9.674, 2.835, 12.32], [5.244, 4.415, 13.89], [5.805, 8.987, 10.116], [1.362, 0.481, 14.779], [0.252, 4.047, 12.183], [1.683, 9.349, 6.053], [9.102, 6.95, 9.727], [3.358, 4.165, 8.649], [4.925, 0.256, 5.81], [8.307, 8.167, 10.493], [9.61, 0.079, 6.237], [5.833, 0.377, 8.277], [4.751, 2.077, 11.072], [0.012, 7.313, 8.929], [5.95, 8.423, 5.481], [5.747, 9.278, 8.547], [7.752, 1.84, 10.066], [2.777, 5.041, 17.079], [7.364, 8.308, 6.325], [5.391, 10.272, 13.171], [2.105, 6.207, 7.896], [3.762, 7.16, 17.96], [8.967, 1.576, 6.059], [10.494, 1.444, 12.602], [4.511, 8.769, 7.602], [4.106, 3.298, 11.899], [7.072, 8.589, 7.908], [4.584, 9.181, 6.008], [7.839, 0.238, 10.388], [9.765, 7.852, 14.538], [1.116, 0.447, 8.358], [3.39, 5.754, 12.533], [8.209, 4.13, 6.749], [3.106, 8.949, 5.33], [9.384, 0.155, 14.71], [4.523, 6.473, 15.402], [4.782, 0.761, 12.03], [2.538, 3.991, 14.063], [8.014, 2.541, 6.981], [8.266, 6.064, 8.65], [0.621, 7.904, 13.675], [0.682, 6.831, 7.524], [0.907, 7.991, 6.446], [3.331, 8.131, 11.761], [3.824, 4.285, 13.145], [1.533, 2.036, 8.343], [0.193, 0.294, 13.697], [8.243, 2.182, 8.553], [1.53, 5.344, 10.348], [2.145, 10.183, 7.365], [6.48, 2.259, 6.573], [7.223, 9.327, 10.892], [10.131, 0.107, 7.795], [10.202, 5.732, 6.868], [6.241, 2.354, 10.459], [7.892, 6.78, 6.156], [8.597, 5.654, 7.1], [3.987, 2.076, 7.383], [8.492, 9.428, 5.918], [9.502, 5.936, 10.915], [4.122, 5.959, 16.886], [3.932, 6.292, 9.935], [8.828, 2.632, 10.969], [5.31, 1.259, 7.014], [0.48, 10.253, 5.359], [3.663, 1.834, 9.904], [3.064, 2.584, 8.581], [1.281, 10.357, 9.826], [5.61, 6.784, 12.259], [2.675, 5.5, 9.216], [4.159, 6.775, 11.468], [0.43, 5.507, 11.534], [1.473, 1.938, 17.56], [3.581, 2.336, 15.761], [1.997, 9.332, 21.857], [8.43, 5.48, 17.654], [5.125, 1.825, 19.688], [8.121, 5.67, 14.929], [8.995, 9.332, 21.855], [0.228, 9.069, 18.656], [0.047, 0.955, 16.548], [3.747, 9.005, 23.669], [6.588, 8.005, 14.642], [2.004, 8.338, 19.352], [0.484, 0.091, 19.989], [1.992, 1.359, 21.655], [9.506, 6.653, 16.19], [3.964, 10.18, 16.838], [3.712, 5.621, 20.039], [5.496, 4.08, 21.855], [4.181, 9.526, 13.936], [8.997, 4.084, 21.858], [5.431, 6.497, 19.488], [1.015, 9.697, 16.981], [3.746, 1.313, 23.609], [0.245, 6.565, 23.62], [3.748, 10.444, 22.139], [7.189, 5.593, 19.944], [7.246, 6.564, 23.615], [1.997, 4.083, 21.854], [8.882, 2.684, 17.554], [7.297, 0.227, 19.92], [3.853, 0.223, 19.852], [7.058, 3.808, 17.807], [0.249, 3.754, 23.668], [5.811, 8.373, 18.982], [5.496, 7.859, 23.245], [0.245, 10.446, 22.14], [7.461, 9.403, 18.404], [7.245, 3.754, 23.67], [8.901, 8.241, 19.371], [0.245, 9.007, 23.668], [8.994, 1.36, 21.658], [3.505, 2.867, 19.724], [2.011, 6.401, 19.239], [9.294, 0.159, 18.071], [0.086, 5.046, 15.794], [8.898, 1.756, 19.471], [9.104, 6.27, 19.424], [8.995, 7.86, 23.246], [8.997, 6.611, 21.661], [3.747, 6.563, 23.617], [5.495, 2.608, 23.245], [5.494, 1.359, 21.659], [0.246, 1.313, 23.611], [1.782, 1.823, 19.602], [7.244, 9.005, 23.669], [0.566, 9.388, 12.83], [5.494, 6.607, 21.662], [0.186, 6.995, 17.976], [8.996, 2.608, 23.244], [1.995, 7.861, 23.249], [0.338, 5.478, 20.017], [7.172, 2.843, 19.65], [0.246, 5.198, 22.146], [5.497, 9.33, 21.853], [3.747, 5.197, 22.144], [7.247, 1.312, 23.616], [8.938, 3.748, 15.372], [7.247, 5.195, 22.143], [1.995, 6.611, 21.664], [1.996, 2.608, 23.241], [7.247, 10.446, 22.142], [3.746, 3.754, 23.669], [3.819, 9.178, 18.529], [0.13, 2.592, 15.382], [8.41, 8.388, 16.775], [5.58, 2.218, 17.786], [1.982, 9.409, 11.232], [6.298, 6.089, 14.133], [6.199, 0.522, 14.395], [8.675, 3.188, 13.522], [6.717, 9.507, 12.441], [3.63, 7.634, 13.833], [5.073, 1.151, 16.131], [6.793, 10.377, 16.788], [1.959, 3.501, 15.866], [1.913, 7.981, 14.63], [5.464, 5.324, 17.7], [2.57, 9.67, 15.536], [7.673, 9.485, 15.173], [7.03, 3.395, 15.914], [0.093, 2.731, 19.872], [0.774, 6.728, 12.567]]}, "structure_after_r2SCAN": {"cell_angstrom": [10.5, 10.5, 29.0], "elements": "Si O O O O Si Si O O O Si O Si O O Si Si O Si Si O O O O O O O Si O O Si O O O O O O O Si O Si Si O O Si O Si O O O O Si O O O O Si O O O Si O O Si O O Si O O Si Si Si O O O O Hf O O Hf Hf O O O O O Hf O O O O O Hf O O O Hf O O O O O O Hf O O Hf Hf Hf O O O O O Hf O O Hf Hf Hf O O Hf O O Hf O O O O Hf Hf O O Hf O Hf O Hf Hf O Hf Hf O Mg O O O Mg Zr O O O Mg Zr O Zr O O Mg Zr O O O", "tags": "11111010010010001101010101001101001111001001101010010010000111100101101111211121121112111212112221221111212212122111111222222121212211222212222211111111111111111111", "positions_angstrom": [[9.775, 2.741, 12.279], [5.439, 4.417, 13.758], [5.825, 8.966, 10.111], [1.589, 0.456, 14.647], [0.29, 4.01, 12.176], [1.683, 9.349, 6.053], [9.122, 6.922, 9.726], [3.358, 4.165, 8.649], [4.925, 0.256, 5.81], [8.341, 8.138, 10.489], [9.61, 0.079, 6.237], [5.833, 0.377, 8.277], [4.799, 2.058, 11.04], [0.012, 7.313, 8.929], [5.95, 8.423, 5.481], [5.747, 9.278, 8.547], [7.784, 1.812, 10.054], [3.012, 5.084, 17.063], [7.364, 8.308, 6.325], [5.528, 10.267, 13.132], [2.105, 6.207, 7.896], [4.074, 7.194, 17.857], [8.967, 1.576, 6.059], [10.66, 1.381, 12.49], [4.511, 8.769, 7.602], [4.17, 3.297, 11.846], [7.072, 8.589, 7.908], [4.584, 9.181, 6.008], [7.857, 0.207, 10.332], [9.961, 7.868, 14.48], [1.116, 0.447, 8.358], [3.527, 5.773, 12.487], [8.209, 4.13, 6.749], [3.106, 8.949, 5.33], [9.6, 0.118, 14.628], [4.762, 6.424, 15.314], [4.871, 0.752, 12.013], [2.721, 4.024, 14.033], [8.014, 2.541, 6.981], [8.266, 6.064, 8.65], [0.814, 7.877, 13.612], [0.682, 6.831, 7.524], [0.907, 7.991, 6.446], [3.459, 8.145, 11.71], [3.98, 4.308, 13.081], [1.533, 2.036, 8.343], [0.394, 0.254, 13.6], [8.243, 2.182, 8.553], [1.544, 5.306, 10.336], [2.145, 10.183, 7.365], [6.48, 2.259, 6.573], [7.262, 9.298, 10.85], [10.131, 0.107, 7.795], [10.202, 5.732, 6.868], [6.288, 2.349, 10.443], [7.892, 6.78, 6.156], [8.597, 5.654, 7.1], [3.987, 2.076, 7.383], [8.492, 9.428, 5.918], [9.531, 5.909, 10.917], [4.386, 5.957, 16.814], [3.958, 6.293, 9.89], [8.893, 2.559, 10.953], [5.31, 1.259, 7.014], [0.48, 10.253, 5.359], [3.691, 1.815, 9.891], [3.064, 2.584, 8.581], [1.292, 10.35, 9.817], [5.733, 6.796, 12.181], [2.675, 5.5, 9.216], [4.274, 6.787, 11.402], [0.461, 5.466, 11.524], [1.714, 1.933, 17.459], [3.832, 2.394, 15.718], [2.304, 9.385, 21.75], [8.685, 5.488, 17.572], [5.41, 1.86, 19.598], [8.39, 5.637, 14.802], [9.303, 9.385, 21.748], [0.523, 9.086, 18.547], [0.297, 0.947, 16.43], [4.054, 9.059, 23.562], [6.812, 7.95, 14.582], [2.298, 8.363, 19.225], [0.78, 0.135, 19.876], [2.3, 1.413, 21.548], [9.74, 6.631, 16.102], [4.193, 10.218, 16.754], [4.01, 5.669, 19.94], [5.803, 4.134, 21.748], [4.357, 9.49, 13.917], [9.304, 4.137, 21.752], [5.729, 6.534, 19.391], [1.275, 9.697, 16.861], [4.053, 1.366, 23.503], [0.552, 6.618, 23.513], [4.055, 10.498, 22.032], [7.483, 5.643, 19.852], [7.554, 6.617, 23.508], [2.305, 4.137, 21.747], [9.131, 2.676, 17.414], [7.597, 0.265, 19.824], [4.169, 0.248, 19.761], [7.31, 3.826, 17.714], [0.556, 3.807, 23.562], [6.099, 8.411, 18.91], [5.803, 7.913, 23.138], [0.552, 10.5, 22.033], [7.742, 9.419, 18.312], [7.552, 3.808, 23.564], [9.198, 8.275, 19.286], [0.553, 9.061, 23.562], [9.301, 1.414, 21.552], [3.785, 2.892, 19.604], [2.311, 6.418, 19.104], [9.572, 0.168, 17.968], [0.324, 5.024, 15.749], [9.182, 1.78, 19.362], [9.397, 6.307, 19.326], [9.303, 7.914, 23.139], [9.305, 6.665, 21.554], [4.055, 6.617, 23.51], [5.803, 2.662, 23.138], [5.801, 1.412, 21.552], [0.553, 1.367, 23.505], [2.056, 1.859, 19.49], [7.552, 9.058, 23.563], [0.753, 9.34, 12.747], [5.801, 6.66, 21.555], [0.447, 7.024, 17.864], [9.304, 2.662, 23.138], [2.302, 7.914, 23.142], [0.642, 5.531, 19.914], [7.483, 2.885, 19.561], [0.554, 5.252, 22.039], [5.804, 9.384, 21.746], [4.054, 5.251, 22.037], [7.554, 1.366, 23.509], [9.174, 3.718, 15.299], [7.554, 5.249, 22.036], [2.302, 6.665, 21.557], [2.304, 2.662, 23.134], [7.555, 10.5, 22.035], [4.053, 3.808, 23.562], [4.114, 9.207, 18.432], [0.39, 2.579, 15.273], [8.614, 8.358, 16.7], [5.872, 2.22, 17.705], [2.114, 9.4, 11.153], [6.539, 6.047, 14.02], [6.378, 0.515, 14.323], [8.803, 3.006, 13.521], [6.82, 9.483, 12.406], [3.844, 7.59, 13.776], [5.311, 1.18, 16.056], [7.038, 10.378, 16.706], [2.173, 3.524, 15.831], [2.113, 7.938, 14.554], [5.725, 5.323, 17.622], [2.817, 9.665, 15.427], [7.877, 9.454, 15.088], [7.246, 3.448, 15.827], [0.375, 2.778, 19.743], [0.873, 6.669, 12.539]]}, "run_times": ["melt and quench of 2 cells with the learned potential PET-MAD, 64 runs (164 atoms): 2,145 to 4,724 s each on 4 vCPUs (AMD EPYC, Intel Xeon).", "r²SCAN relaxation, 127 runs (164 atoms): 98 to 1,416 s each on 16 vCPUs (AMD EPYC, Intel Xeon).", "HSE06 single point, 4 runs (164 atoms): 370 to 740 s each on 16 vCPUs (AMD EPYC, Intel Xeon)."]}